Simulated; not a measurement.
{"formula": "Y3IrAu2In3", "space_group": "P-62m", "property": "orbital make-up of the electronic states", "method": {"name": "r²SCAN, with Löwdin's projections of the states", "program": "our DFT code", "known_error": "In our tests on 61 crystals, our DFT code and VASP agreed within 0.05 eV on a centre and 1 point on a share nine times in ten, but another choice of orbitals often changes a share by 10 to 60% of itself, and typically moves a centre by 0.1 eV, or by 0.3 for an early metal's d and 0.7 for a metal's p."}, "notes": ["Our DFT code projects the states on free atoms' orbitals, made orthogonal by Löwdin's method, and our own script averages over energy, so counts and shares are approximate.", "A shell's centre is the mean energy of the middle 80% of its filled states, over all its element's atoms, and its marks are the means around their 10% and 90% points. Its count includes its share of the bonds, so a formally empty shell has one too.", "Energies are from the Fermi level, and states are counted down to −12 eV, or −17 for Y 4d, In 5s and In 5p. A shell may have gaps between its marks, so its centre is a mean and needn't be a level. Weight in a distant band can pull a mark far out, and the centre too.", "Densities of states are of both spins, and are converged to about 5%, except beside narrow peaks and in dips. Those at the Fermi level are averaged over about 0.1 eV, so beside a steep edge they take in its tail.", "The rest of the states lies in shells that aren't named, such as most elements' outer s, or in no orbital, as between the atoms. Most metals' empty p shells aren't projected on, so their neighbours' counts and shares take in part of that weight.", "The d shell of Y is wide enough to take in part of the neighbours' states, so its weight in the filled states and at the Fermi level can be too high.", "These states are calculated without spin–orbit coupling, which would split Au 5d, In 5p and Ir 5d."], "values": {"filled_shells": {"Y 4d": {"electrons_per_atom": 2.1, "centre_eV": -2.4, "lower_mark_eV": -6.0, "upper_mark_eV": -0.2}, "Ir 5d": {"electrons_per_atom": 8.1, "centre_eV": -2.3, "lower_mark_eV": -3.8, "upper_mark_eV": -1.0}, "Au 5d": {"electrons_per_atom": 9.5, "centre_eV": -5.12, "lower_mark_eV": -5.6, "upper_mark_eV": -4.3}, "In 5s": {"electrons_per_atom": 1.2, "centre_eV": -5.91, "lower_mark_eV": -8.1, "upper_mark_eV": -2.2}, "In 5p": {"electrons_per_atom": 2.3, "centre_eV": -2.65, "lower_mark_eV": -6.1, "upper_mark_eV": -0.3}}, "states_at_the_fermi_level_per_eV_per_atom": 0.6, "mean_states_per_eV_per_atom_in_ranges_from_the_fermi_level": {"−1.5 to 0 eV": 0.59, "−0.3 to 0 eV": 0.77, "0 to 0.3 eV": 0.53, "0 to 1.5 eV": 0.41}, "shares_at_the_fermi_level_percent": {"Y 4d": 42, "In 5p": 32, "Ir 5d": 10, "Au 5d": 2, "In 5s": 1, "the rest": 12}, "states_at_the_fermi_level_per_eV_per_atom_of_its_element": {"Y 4d": 0.75, "Ir 5d": 0.54, "Au 5d": 0.062, "In 5s": 0.023, "In 5p": 0.57}}, "structure": {"cell": {"a": 7.668, "c": 3.944}, "sites": [["Y", "3f", 0.3961, 0, 0], ["Ir", "1a", 0, 0, 0], ["Au", "2d", "1/3", "2/3", 0.5], ["In", "3g", 0.7456, 0, 0.5]], "relaxed_in": "r²SCAN", "starting_structure": "a calculated one from the Open Quantum Materials Database"}, "ground_state": {"method": "r²SCAN", "program": "our DFT code", "energy_above_hull_meV_per_atom": 0, "magnetic_order": "none"}, "notes_on_the_results": {"notes": ["Within 1.5 eV of the Fermi level the density of states, per eV and atom and averaged over about 0.1 eV, is highest (0.86) at −0.25 eV. It stays above half of that from −0.97 to +0.42 eV. Within 1.5 eV of the Fermi level it is lowest (0.27) at +0.70 eV."]}, "run_times": {"this_property": ["Our DFT code, r²SCAN single point with density of states (9 atoms, 324 k-points, 1,700-point k-mesh for the density of states): 25 s on 16 vCPUs (AMD EPYC)."]}}